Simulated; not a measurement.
{"material": "amorphous SiO₂/largely crystalline HfO₂ with an oxide layer of 50% Sr and 50% Ta", "family": "dipole layers between amorphous silica and largely crystalline hafnia", "design": {"dopant": "Ta", "codopant": "Sr", "share": 50}, "added_cations_1e14_per_cm2": {"Sr": 3.63, "Ta": 3.63}, "method": "Learned potentials made this structure. NEP89 quenched the two films, and PET-MAD relaxed them, and then, with every mass set to 25 u, melted the middle of the stack at 5000 K, held it at 3200 K for 4.5 ps, cooled it to 1400 K in 9 ps and then to 100 K, and relaxed it. r²SCAN at 500 eV (PAW, Γ point, dipole correction) then relaxed it for up to 12 steps, towards 0.12 eV/Å. Atoms tagged 0 stayed where the potentials put them, and those tagged 2 moved as one body. The undoped stacks' and crystalline oxides' values were calculated beforehand in the DFT code, with the same PAW files. A threshold shift is the vacuum step of a blank, which is the same stack with a layer of HfO₂, less this stack's.", "check_against_measurements": "This method missed its check: for six elements, differences between mean shifts were 0.32 V off, where 0.25 was allowed and predicting no change gives 0.44. That supports a large change's direction, and not its size. The other quantities are unchecked. Measured with Sr alone, in other stacks: the most negative of five caps of unknown dose (Kirsch et al., Applied Physics Letters, 2008), whose shifts were 0.25 to 0.6 V in size (Sivasubramani et al., VLSI Symposium 2007).", "limits": "There is no silicon channel, gate metal or fixed charge, and the layer was put at the interface by hand. The potentials have no explicit long-range electrostatics. PET-MAD's energies favour large dipoles more than r²SCAN's do, so it probably exaggerates differences between layers. The slab's free faces can set its gap. The melt's height is fixed by an assumed volume for each oxide, which the added thickness mostly repeats.", "note": "This is one small glass. Its step scatters from glass to glass by 0.6 to 1.2 V, depending on the layer, so only the mean of many is a prediction. A state's shares are as the DFT code divides it among the atoms, and another division would give other shares.", "zero_of_the_shifts": "The blank only adds HfO₂ to HfO₂, which should shift nothing, yet its vacuum step lies 0.26 ± 0.05 V from that of the stack with no layer, for an unknown cause. So the zero of these shifts is unsure by about that much, and those from the blank were mostly more negative than the measured ones.", "threshold_shift_of_all_cells_V": {"mean": -0.627, "standard_error": 0.074, "cells": 128, "mean_from_the_stack_with_no_layer": -0.362}, "r2SCAN": {"vacuum_step_hafnia_less_silica_eV": -1.503, "slab_gap_eV": 4.123, "highest_filled_state_shares": {"O": 0.94, "Si": 0.04, "Hf": 0.0, "Sr": 0.01, "Ta": 0.0}, "lowest_empty_state_shares": {"O": 0.37, "Si": 0.01, "Hf": 0.19, "Sr": 0.0, "Ta": 0.43}, "threshold_shift_V": 0.089, "largest_force_left_eV_per_angstrom": 0.095, "dopants": {"Sr": {"effective_coordination_number": 4.08, "oxygen_bond_angstrom": 2.497, "share_of_its_oxygens_on_Si": 0.5, "share_of_its_oxygens_on_Hf": 0.31}, "Ta": {"effective_coordination_number": 4.72, "oxygen_bond_angstrom": 1.919, "share_of_its_oxygens_on_Si": 0.29, "share_of_its_oxygens_on_Hf": 0.57}}, "Si_O_Si_bridges": 42, "oxygens_on_one_Si": 12, "O_O_bonds": 0}, "structure_from_the_learned_potentials": {"cell_angstrom": [10.5, 10.5, 29.0], "elements": "O O O O O Si Si O Si Si Si O Si Si O O O Si O Si Si O O Si Si Si O O O O O Si O O O O O O O O Si O O O Si O O O O O O O O Si O O O Si Si O Si Si Si O Si O Si O O O O O Hf O O O Hf O Hf O O O O O O O Hf O O O Hf Hf O O O O Hf O O O O O O Hf Hf O Hf O Hf O O Hf O O Hf Hf O O Hf O Hf O Hf O Hf O Hf O O Hf O Hf O O Hf O O O O O O O Hf Hf O Sr O Ta O Sr Ta O Sr O O Sr O Ta O O O O O O Ta O", "tags": "1010110000001111001011010011000100110011101000010101110010110100101101102112222212121122122122212121111111122221112221122112111222121212212112111111111111111111111111", "positions_angstrom": [[9.441, 7.33, 10.294], [6.463, 9.793, 5.16], [8.28, 5.852, 12.272], [7.145, 3.904, 5.541], [5.49, 5.589, 12.487], [9.347, 0.737, 8.931], [5.062, 9.721, 5.998], [4.737, 3.018, 6.084], [2.286, 0.317, 6.078], [1.471, 7.931, 7.346], [6.609, 5.971, 8.433], [3.157, 4.156, 7.814], [4.962, 1.127, 15.028], [8.567, 6.006, 10.633], [1.173, 8.129, 8.951], [3.809, 3.797, 13.386], [5.326, 6.929, 8.058], [5.747, 4.28, 6.276], [4.536, 7.482, 15.189], [3.699, 2.698, 7.274], [0.106, 8.492, 10.124], [4.874, 3.512, 10.904], [3.79, 0.089, 5.442], [5.195, 3.903, 12.492], [8.681, 3.822, 6.109], [6.807, 9.943, 8.427], [9.92, 9.944, 9.754], [6.715, 7.824, 12.008], [4.597, 8.189, 5.888], [6.177, 4.528, 7.826], [0.676, 4.201, 8.453], [4.016, 2.387, 10.066], [8.748, 3.639, 7.728], [8.982, 10.395, 5.221], [3.512, 1.861, 15.218], [7.056, 5.988, 9.983], [1.889, 9.407, 6.789], [8.011, 6.479, 7.712], [9.752, 2.144, 9.672], [7.709, 0.719, 8.899], [2.173, 4.336, 9.124], [4.516, 2.015, 8.492], [6.504, 3.232, 13.024], [9.978, 0.842, 7.437], [9.97, 1.032, 5.821], [5.452, 10.163, 7.537], [8.366, 7.775, 5.398], [2.487, 2.933, 9.945], [2.732, 6.909, 7.094], [0.918, 8.557, 11.546], [0.962, 0.732, 5.213], [7.055, 6.758, 14.412], [3.99, 1.076, 11.008], [6.063, 7.279, 15.647], [9.45, 2.54, 5.462], [2.49, 1.681, 6.951], [7.197, 10.446, 11.819], [7.912, 9.303, 5.739], [6.341, 9.244, 11.332], [6.417, 9.046, 9.705], [9.066, 6.73, 6.453], [6.834, 6.465, 12.819], [4.341, 6.862, 6.749], [4.889, 5.607, 5.844], [4.023, 0.132, 12.314], [9.337, 5.275, 5.771], [9.763, 3.646, 8.994], [4.703, 9.248, 11.742], [0.046, 7.358, 6.783], [2.41, 5.604, 10.022], [9.282, 4.632, 10.197], [7.828, 9.237, 7.373], [9.641, 9.417, 22.3], [6.878, 2.361, 20.156], [1.701, 2.41, 19.775], [0.254, 0.667, 22.021], [6.972, 7.667, 23.391], [5.821, 2.417, 23.83], [4.382, 2.415, 22.311], [3.013, 9.408, 23.773], [1.775, 9.428, 15.395], [0.569, 5.917, 23.836], [6.83, 5.576, 19.577], [5.822, 5.92, 23.83], [6.025, 7.829, 18.85], [6.524, 0.41, 18.441], [6.973, 4.168, 23.396], [3.012, 5.912, 23.784], [1.575, 6.226, 19.764], [0.254, 4.165, 22.024], [9.638, 2.417, 22.303], [2.857, 7.817, 19.666], [2.976, 0.665, 21.825], [5.501, 4.165, 22.014], [3.013, 2.408, 23.789], [8.71, 9.411, 19.955], [9.64, 5.917, 22.299], [1.594, 9.271, 20.002], [0.569, 2.414, 23.84], [9.311, 5.873, 20.163], [9.56, 4.187, 18.143], [4.204, 9.484, 20.045], [3.922, 0.922, 18.133], [2.584, 0.484, 19.743], [2.678, 7.337, 16.051], [3.15, 8.981, 17.579], [2.557, 0.444, 16.519], [5.503, 7.663, 22.005], [4.384, 5.913, 22.31], [2.979, 7.653, 21.825], [8.26, 2.421, 23.768], [7.964, 7.49, 19.65], [8.421, 0.835, 15.224], [9.08, 7.349, 18.062], [1.721, 7.662, 23.41], [1.72, 4.162, 23.416], [8.229, 4.167, 21.811], [7.062, 3.3, 17.881], [8.158, 4.008, 19.627], [8.229, 0.671, 21.811], [6.97, 0.668, 23.394], [4.636, 10.325, 15.95], [0.485, 2.537, 18.128], [8.26, 9.418, 23.761], [2.827, 4.213, 19.695], [4.16, 5.933, 20.191], [8.193, 0.824, 19.654], [2.977, 4.155, 21.832], [0.57, 9.415, 23.837], [4.386, 9.413, 22.302], [9.096, 1.413, 17.763], [1.722, 0.663, 23.412], [6.069, 2.039, 15.76], [0.257, 7.668, 22.016], [5.457, 2.277, 18.704], [5.821, 9.417, 23.824], [8.261, 5.921, 23.763], [9.489, 2.38, 20.137], [8.231, 7.665, 21.809], [4.157, 2.483, 20.233], [4.463, 4.105, 18.322], [5.499, 0.667, 22.009], [0.133, 5.932, 18.384], [5.207, 9.476, 17.818], [8.736, 3.613, 15.36], [3.386, 6.849, 11.635], [1.466, 2.386, 16.297], [2.487, 3.642, 14.854], [6.622, 8.606, 16.404], [8.194, 1.687, 12.881], [7.969, 2.284, 16.293], [0.796, 6.802, 16.663], [9.876, 5.626, 14.545], [6.101, 6.026, 16.722], [10.008, 8.752, 14.068], [9.24, 9.322, 16.363], [0.972, 3.96, 13.942], [1.226, 8.908, 13.494], [2.001, 7.27, 13.868], [3.625, 6.698, 17.881], [1.258, 0.554, 18.069], [1.534, 4.321, 18.161], [2.565, 10.289, 12.917], [5.037, 0.729, 13.463], [5.286, 5.883, 18.417], [2.817, 5.228, 15.684]]}, "structure_after_r2SCAN": {"cell_angstrom": [10.5, 10.5, 29.0], "elements": "O O O O O Si Si O Si Si Si O Si Si O O O Si O Si Si O O Si Si Si O O O O O Si O O O O O O O O Si O O O Si O O O O O O O O Si O O O Si Si O Si Si Si O Si O Si O O O O O Hf O O O Hf O Hf O O O O O O O Hf O O O Hf Hf O O O O Hf O O O O O O Hf Hf O Hf O Hf O O Hf O O Hf Hf O O Hf O Hf O Hf O Hf O Hf O O Hf O Hf O O Hf O O O O O O O Hf Hf O Sr O Ta O Sr Ta O Sr O O Sr O Ta O O O O O O Ta O", "tags": "1010110000001111001011010011000100110011101000010101110010110100101101102112222212121122122122212121111111122221112221122112111222121212212112111111111111111111111111", "positions_angstrom": [[9.419, 7.309, 10.192], [6.463, 9.793, 5.16], [8.3, 5.843, 12.199], [7.145, 3.904, 5.541], [5.516, 5.577, 12.347], [9.313, 0.744, 8.905], [5.062, 9.721, 5.998], [4.737, 3.018, 6.084], [2.286, 0.317, 6.078], [1.471, 7.931, 7.346], [6.609, 5.971, 8.433], [3.157, 4.156, 7.814], [4.839, 1.153, 14.831], [8.576, 5.988, 10.57], [1.168, 8.14, 8.928], [3.727, 3.867, 13.178], [5.326, 6.929, 8.058], [5.747, 4.28, 6.276], [4.436, 7.454, 14.835], [3.699, 2.698, 7.274], [0.05, 8.49, 10.035], [4.933, 3.428, 10.845], [3.79, 0.089, 5.442], [5.173, 3.905, 12.412], [8.681, 3.822, 6.109], [6.807, 9.943, 8.427], [9.849, 9.928, 9.696], [6.758, 7.838, 11.926], [4.597, 8.189, 5.888], [6.177, 4.528, 7.826], [0.676, 4.201, 8.453], [3.995, 2.362, 10.034], [8.748, 3.639, 7.728], [8.982, 10.395, 5.221], [3.391, 1.899, 14.968], [7.051, 5.956, 9.973], [1.889, 9.407, 6.789], [8.011, 6.479, 7.712], [9.737, 2.132, 9.67], [7.679, 0.751, 8.865], [2.178, 4.352, 9.117], [4.516, 2.015, 8.492], [6.427, 3.229, 13.055], [9.978, 0.842, 7.437], [9.97, 1.032, 5.821], [5.452, 10.163, 7.537], [8.366, 7.775, 5.398], [2.486, 2.964, 9.954], [2.732, 6.909, 7.094], [0.85, 8.579, 11.433], [0.962, 0.732, 5.213], [7.051, 6.773, 14.266], [3.892, 0.996, 10.869], [5.941, 7.291, 15.378], [9.45, 2.54, 5.462], [2.49, 1.681, 6.951], [7.194, 10.484, 11.762], [7.912, 9.303, 5.739], [6.35, 9.265, 11.301], [6.433, 9.034, 9.683], [9.066, 6.73, 6.453], [6.844, 6.459, 12.692], [4.341, 6.862, 6.749], [4.889, 5.607, 5.844], [3.958, 0.095, 12.194], [9.337, 5.275, 5.771], [9.772, 3.63, 8.979], [4.713, 9.226, 11.692], [0.046, 7.358, 6.783], [2.419, 5.638, 9.981], [9.282, 4.602, 10.184], [7.828, 9.237, 7.373], [9.579, 9.438, 21.923], [6.794, 2.388, 19.759], [1.61, 2.45, 19.462], [0.191, 0.689, 21.644], [6.91, 7.688, 23.014], [5.759, 2.438, 23.454], [4.319, 2.437, 21.934], [2.951, 9.43, 23.396], [1.606, 9.438, 15.195], [0.506, 5.939, 23.459], [6.751, 5.603, 19.279], [5.759, 5.942, 23.454], [5.928, 7.843, 18.545], [6.415, 0.41, 18.11], [6.911, 4.189, 23.019], [2.949, 5.933, 23.407], [1.492, 6.25, 19.416], [0.192, 4.187, 21.647], [9.576, 2.439, 21.926], [2.732, 7.855, 19.321], [2.914, 0.687, 21.448], [5.439, 4.187, 21.638], [2.95, 2.429, 23.412], [8.615, 9.429, 19.554], [9.577, 5.939, 21.922], [1.492, 9.312, 19.69], [0.507, 2.436, 23.463], [9.24, 5.901, 19.795], [9.455, 4.218, 17.767], [4.119, 9.506, 19.681], [3.792, 0.947, 17.8], [2.482, 0.529, 19.409], [2.588, 7.351, 15.799], [3.01, 8.995, 17.304], [2.404, 0.487, 16.229], [5.44, 7.685, 21.628], [4.322, 5.935, 21.933], [2.916, 7.675, 21.448], [8.198, 2.442, 23.391], [7.872, 7.51, 19.283], [8.181, 0.911, 14.852], [8.939, 7.327, 17.673], [1.659, 7.684, 23.033], [1.657, 4.184, 23.039], [8.167, 4.188, 21.434], [6.975, 3.403, 17.534], [8.063, 4.038, 19.259], [8.166, 0.693, 21.434], [6.908, 0.689, 23.017], [4.455, 10.309, 15.66], [0.358, 2.564, 17.838], [8.198, 9.439, 23.384], [2.747, 4.222, 19.335], [4.07, 5.946, 19.842], [8.09, 0.842, 19.281], [2.914, 4.176, 21.455], [0.508, 9.436, 23.461], [4.324, 9.435, 21.925], [8.957, 1.455, 17.382], [1.659, 0.685, 23.035], [5.865, 2.028, 15.73], [0.195, 7.689, 21.639], [5.373, 2.306, 18.285], [5.759, 9.438, 23.447], [8.199, 5.942, 23.386], [9.416, 2.397, 19.737], [8.169, 7.686, 21.432], [4.091, 2.493, 19.849], [4.36, 4.131, 17.964], [5.437, 0.689, 21.632], [0.033, 5.942, 18.06], [5.065, 9.496, 17.545], [8.665, 3.645, 14.992], [3.381, 6.836, 11.653], [1.299, 2.394, 15.969], [2.355, 3.663, 14.588], [6.452, 8.64, 16.12], [8.222, 1.872, 12.554], [7.85, 2.366, 15.949], [0.723, 6.827, 16.388], [9.843, 5.722, 14.362], [5.987, 6.036, 16.43], [9.866, 8.651, 13.878], [8.943, 9.36, 16.033], [0.878, 4.005, 13.63], [1.094, 8.889, 13.349], [1.866, 7.247, 13.687], [3.556, 6.727, 17.555], [1.123, 0.603, 17.782], [1.426, 4.328, 17.832], [2.511, 10.237, 12.8], [4.967, 0.802, 13.27], [5.206, 5.898, 18.127], [2.68, 5.238, 15.425]]}, "run_times": ["melt and quench of 2 cells with the learned potential PET-MAD, 64 runs (166 atoms): 3,141 to 6,192 s each on 4 vCPUs (AMD EPYC).", "r²SCAN relaxation, 128 runs (166 atoms): 117 to 1,399 s each on 16 vCPUs (AMD EPYC, Intel Xeon).", "HSE06 single point, 4 runs (166 atoms): 472 to 750 s each on 16 vCPUs (AMD EPYC, Intel Xeon)."]}